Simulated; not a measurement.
{"formula": "Mg3CdO4", "space_group": "Pmmm", "property": "infrared spectrum", "method": {"name": "r²SCAN, from the harmonic vibrations at Γ and the Born charges", "program": "dft", "known_error": "In our tests of r²SCAN on 200 measured infrared and Raman lines of 41 crystals, half of the frequencies were within 1.6% and nine in ten within 7%, soft ones worst, but no intensity was compared with a measurement."}, "notes": ["By symmetry, the optical modes are 2Ag + 2B2g + 2B3g, seen in Raman spectra alone; and 5B1u + 5B2u + 5B3u, seen in infrared spectra alone.", "Only a few kinds of bond are examined in naming a mode's motion, so it may also stretch others.", "The lines are at their harmonic, transverse frequencies. Stability away from Γ wasn't calculated. Intensities are areas, averaged over directions and for a mole of the formula as it's written. A relative one has the largest as 100, and is null where symmetry forbids the line. Brackets give the direction of the field that is absorbed. Only the main shares of the kinetic energy are given.", "The remaining notes are on the crystal's structure and ground state.", "The gap in r²SCAN is typically 20 to 30% too narrow, by our tests."], "caution": "The crystal's structure or ground state is in some doubt; see the notes after the results.", "structure": {"cell": {"a": 3.06, "b": 4.381, "c": 6.207}, "sites": [["Mg", "1a", 0, 0, 0], ["Mg", "2t", 0.5, 0.5, 0.2396], ["Cd", "1c", 0, 0, 0.5], ["O", "1e", 0, 0.5, 0], ["O", "1g", 0, 0.5, 0.5], ["O", "2s", 0.5, 0, 0.2234]], "relaxed_in": "r²SCAN", "starting_structure": "a calculated one from the Open Quantum Materials Database"}, "values": {"infrared_active_lines": 15, "strongest_line_cm-1": 259, "its_intensity_km_per_mol": 1296, "total_intensity_km_per_mol": 4951, "highest_polar_longitudinal_frequency_cm-1": 667, "lines": [{"frequency_cm-1": 123, "symmetry": "B3u (∥ a)", "relative_intensity": 12, "raman_active": false, "kinetic_energy": "O 44%, Cd 44%"}, {"frequency_cm-1": 182, "symmetry": "B2u (∥ b)", "relative_intensity": 4, "raman_active": false, "kinetic_energy": "Cd 45%, O 29%, Mg 26%"}, {"frequency_cm-1": 191, "symmetry": "B1u (∥ c)", "relative_intensity": 2, "raman_active": false, "kinetic_energy": "Cd 42%, Mg 33%, O 24%"}, {"frequency_cm-1": 193, "symmetry": "B3u (∥ a)", "relative_intensity": 13, "raman_active": false, "kinetic_energy": "O 63%, Mg 27%", "motion": "stretches Mg–O"}, {"frequency_cm-1": 213, "symmetry": "B2g", "relative_intensity": null, "raman_active": true, "kinetic_energy": "Mg 97%"}, {"frequency_cm-1": 259, "symmetry": "B2u (∥ b)", "relative_intensity": 100, "raman_active": false, "kinetic_energy": "O 52%, Mg 48%", "motion": "stretches Mg–O"}, {"frequency_cm-1": 267, "symmetry": "B3g", "relative_intensity": null, "raman_active": true, "kinetic_energy": "Mg 97%", "motion": "stretches Mg–O"}, {"frequency_cm-1": 275, "symmetry": "B1u (∥ c)", "relative_intensity": 74, "raman_active": false, "kinetic_energy": "O 60%, Mg 40%", "motion": "stretches Mg–O"}, {"frequency_cm-1": 276, "symmetry": "B3u (∥ a)", "relative_intensity": 15, "raman_active": false, "kinetic_energy": "Mg 84%, O 16%"}, {"frequency_cm-1": 324, "symmetry": "B2u (∥ b)", "relative_intensity": 0, "raman_active": false, "kinetic_energy": "Mg 87%", "motion": "stretches Mg–O"}, {"frequency_cm-1": 326, "symmetry": "B3g", "relative_intensity": null, "raman_active": true, "kinetic_energy": "O 97%"}, {"frequency_cm-1": 340, "symmetry": "B1u (∥ c)", "relative_intensity": 2, "raman_active": false, "kinetic_energy": "Mg 55%, O 35%"}, {"frequency_cm-1": 373, "symmetry": "B2g", "relative_intensity": null, "raman_active": true, "kinetic_energy": "O 97%", "motion": "stretches Cd–O and Mg–O"}, {"frequency_cm-1": 374, "symmetry": "B3u (∥ a)", "relative_intensity": 46, "raman_active": false, "kinetic_energy": "O 79%, Mg 21%", "motion": "stretches Mg–O"}, {"frequency_cm-1": 380, "symmetry": "Ag", "relative_intensity": null, "raman_active": true, "kinetic_energy": "Mg 86%"}, {"frequency_cm-1": 447, "symmetry": "B1u (∥ c)", "relative_intensity": 28, "raman_active": false, "kinetic_energy": "O 82%, Mg 16%", "motion": "stretches Mg–O and Cd–O"}, {"frequency_cm-1": 450, "symmetry": "B3u (∥ a)", "relative_intensity": 39, "raman_active": false, "kinetic_energy": "O 73%, Mg 26%", "motion": "stretches Mg–O"}, {"frequency_cm-1": 465, "symmetry": "B2u (∥ b)", "relative_intensity": 0, "raman_active": false, "kinetic_energy": "O 89%"}, {"frequency_cm-1": 507, "symmetry": "B1u (∥ c)", "relative_intensity": 24, "raman_active": false, "kinetic_energy": "O 72%, Mg 27%", "motion": "stretches Mg–O"}, {"frequency_cm-1": 572, "symmetry": "B2u (∥ b)", "relative_intensity": 23, "raman_active": false, "kinetic_energy": "O 94%", "motion": "stretches Cd–O"}, {"frequency_cm-1": 590, "symmetry": "Ag", "relative_intensity": null, "raman_active": true, "kinetic_energy": "O 86%", "motion": "stretches Cd–O and Mg–O"}]}, "ground_state": {"method": "r²SCAN", "program": "dft", "energy_above_hull_meV_per_atom": 83, "magnetic_order": "none"}, "notes_on_the_results": {"notes": ["The Born charges, as means over directions and each element's atoms, are 2.07 for Mg, 2.23 for Cd and −2.11 for O.", "The remaining notes are on the crystal's structure and ground state.", "Another structure of this formula, one built by analogy with a form of Ca₃CdO₄, in space group Cmmm, lies 6 meV per atom below the crystal."]}, "run_times": {"this_property": ["r²SCAN DFPT Γ-point phonons, permittivity and Born charges with their ground state (8 atoms, 108 k-points, further k-points of its own for the field's response): 18 s on 16 vCPUs (Intel Xeon)."]}}